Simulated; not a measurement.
{"formula": "Ag2ZrF7", "space_group": "C2/c", "property": "relaxed structure and formation energy", "method": {"name": "r²SCAN", "program": "dft", "known_error": "On oxides and halides in our tests, it missed measured formation enthalpies by 0.07 eV per atom and volumes by 1% on average. Its competing phases and elements may have used any of our builds. Put on one zero, their energies agreed within 0.13 meV per atom in nine of ten, but about one magnetic run in fifty ended in another state."}, "notes": ["The hull is built from a list of measured and predicted phases of these elements, in the same method. Most of those were relaxed by a learned potential and then loosely by DFT, which in a few left the potential's cell as it was.", "In our tests the cohesive energies of 22 transition metals missed by 0.4 eV per atom on average, and a compound carries its elements' errors in proportion.", "A label such as F1 counts that element's sites, in the structure's order.", "The formation energy is relative to fcc Ag, ω-Zr (lower in r²SCAN than its usual form) and F₂ molecules.", "Our list of phases has no other structure of this formula, so none was compared.", "r²SCAN can choose the wrong magnetic order, or give one to a crystal that really has none."], "caution": "Some of these results are doubtful; see the notes after them.", "values": {"formation_energy_eV_per_atom": -2.659, "energy_above_hull_meV_per_atom": 16, "cohesive_energy_eV_per_atom": 4.42, "band_gap_eV": 0.34, "gap_is_direct": false, "least_direct_gap_eV": 0.47, "density_g_per_cm3": 6.08, "volume_Å3_per_atom": 12.01, "magnetic_order": "ferromagnetic", "kind_of_order_is_decided_in_this_method": false, "net_moment_μB_per_formula_unit": 1.0, "dimensions_of_bonding": 3, "is_polar": false, "nearest_neighbours_Å": {"Zr–F": 2.05, "Ag–F": 2.16}, "neighbours": {"Ag": "7 F at 2.16 to 2.82 Å [2 more F at 2.98 Å]", "Zr": "9 F at 2.05 to 2.38 Å", "F1": "2 Ag at 2.16 Å (142° apart) and 1 Zr at 2.38 Å", "F2": "2 Zr at 2.15 and 2.26 Å (115° apart) and 2 Ag at 2.56 and 2.82 Å", "F3": "1 Zr at 2.05 Å and 2 Ag at 2.42 and 2.64 Å", "F4": "1 Zr at 2.13 Å and 2 Ag at 2.21 and 2.38 Å"}, "shortest_distances_of_other_pairs_Å": {"Ag–Ag": 3.67, "Ag–Zr": 3.69, "Zr–Zr": 3.71}, "lowest_mixture_of_other_formulas": [{"formula": "Ag7Zr6F31", "space_group": "R-3", "share_of_atoms": 0.629, "formation_energy_eV_per_atom": -3.162, "structure_is_from": "the Materials Project"}, {"formula": "AgF2", "space_group": "Pbca", "share_of_atoms": 0.3, "formation_energy_eV_per_atom": -1.328, "structure_is_from": "the Materials Project"}, {"formula": "ZrF4", "space_group": "P2_1/c", "share_of_atoms": 0.071, "formation_energy_eV_per_atom": -4.045, "structure_is_from": "the Materials Project"}], "energy_above_that_mixture_meV_per_atom": 16}, "structure": {"cell": {"a": 11.917, "b": 6.282, "c": 7.421, "beta": 120.16}, "sites": [["Ag", "8f", 0.1642, -0.004, 0.228], ["Zr", "4e", 0, 0.5062, 0.25], ["F", "4e", 0, 0.8852, 0.25], ["F", "8f", 0.076, 0.3576, 0.0548], ["F", "8f", 0.1218, 0.2631, 0.4207], ["F", "8f", 0.1845, 0.3681, 0.8259]], "relaxed_in": "r²SCAN", "before_relaxation": {"source": "a calculated one from the Alexandria database", "space_group": "C2/c", "cell": {"a": 12.061, "b": 6.48, "c": 7.612, "beta": 116.88}, "sites": [["Ag", "8f", 0.1707, 0.0068, 0.2536], ["Zr", "4e", 0, 0.5182, 0.25], ["F", "4e", 0, 0.8913, 0.25], ["F", "8f", 0.0728, 0.3593, 0.044], ["F", "8f", 0.1224, 0.2846, 0.4018], ["F", "8f", 0.1785, 0.3517, 0.8002]]}}, "notes_on_the_results": {"notes": ["DFT reaches this structure both by itself and after a learned potential has taken the relaxation's first steps. No distortion of lower symmetry was looked for, except any that an order of spins or orbitals brings, so the crystal may be unstable against one.", "Another state ties with parallel spins, which are shown by convention.", "In a separate calculation of its elastic constants at 0 K, a strain lowered the structure's energy, so it came out mechanically unstable. These values are for it undistorted.", "Through its 7 F, Ag shares edges with 2 Ag and 3 Zr, and corners with 3 Ag and 3 Zr. Through its 9 F, Zr shares edges with 6 Ag and 2 Zr, and corners with 6 Ag.", "The relaxed crystal is itself among the listed phases, one from Alexandria.", "The magnetic order is undecided, since the lowest states are too close to rank with confidence.", "The gap depends on the order: in r²SCAN and on the same k-points, another state, with opposed spins and no net moment, has a gap that is 0.12 eV wider.", "The band gap is indirect, from the zone-boundary point k = (1, 0, 0) to Γ. Both edges of the gap belong to the minority spin. The least direct gap within one spin lies at Γ. Here k is in the reciprocal axes of the conventional cell.", "Without a U, the gap in r²SCAN of a compound with moments on an open d shell can be several times too narrow."]}, "run_times": {"relaxation_and_ground_state": ["The learned potential PET-MAD, first guess at the structure, which DFT may not use (20 atoms): 13 s on 4 vCPUs (AMD EPYC).", "r²SCAN single point, 15 runs: from 10 s (20 atoms, 48 k-points, light settings) to 3.2 min (20 atoms, 180 k-points, spin-polarised) on 4 vCPUs, summing to 13 min.", "r²SCAN single point, 2 runs (spin-polarised): 11 s (40 atoms, 30 k-points, light settings) and 14 s (20 atoms, 6×6×6 k-mesh) on 16 vCPUs (AMD EPYC).", "r²SCAN relaxation, 3 runs (20 atoms, spin-polarised): from 13 s (36 k-points, 2 steps) to 42 s (72 k-points, 7 steps) on 4 vCPUs, summing to 78 s.", "r²SCAN single point, 5 runs (spin-polarised, light settings): from 41 s (20 atoms, 48 k-points) to 3.3 min (40 atoms, 24 k-points) on 4 vCPUs, summing to 9.0 min.", "r²SCAN single point with band energies, 2 runs (20 atoms, 180 k-points, spin-polarised): 21 s (bands at 10 k-points) and 32 s (bands at 157 k-points) on 16 vCPUs (AMD EPYC).", "Together these used 1.9 vCPU-hours."]}}